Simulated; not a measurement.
{"material": "amorphous SiO₂/largely crystalline HfO₂ with an oxide layer of 75% Nb and 25% Lu", "family": "dipole layers between amorphous silica and largely crystalline hafnia", "design": {"dopant": "Lu", "codopant": "Nb", "share": 75}, "added_cations_1e14_per_cm2": {"Lu": 1.81, "Nb": 5.44}, "method": "Learned potentials made this structure. NEP89 quenched the two films, and PET-MAD relaxed them, and then, with every mass set to 25 u, melted the middle of the stack at 5000 K, held it at 3200 K for 4.5 ps, cooled it to 1400 K in 9 ps and then to 100 K, and relaxed it. r²SCAN at 500 eV (PAW, Γ point, dipole correction) then relaxed it for up to 12 steps, towards 0.12 eV/Å. Atoms tagged 0 stayed where the potentials put them, and those tagged 2 moved as one body. The undoped stacks' and crystalline oxides' values were calculated beforehand in the DFT code, with the same PAW files. A threshold shift is the vacuum step of a blank, which is the same stack with a layer of HfO₂, less this stack's.", "check_against_measurements": "This method missed its check: for six elements, differences between mean shifts were 0.32 V off, where 0.25 was allowed and predicting no change gives 0.44. That supports a large change's direction, and not its size. The other quantities are unchecked. No measured shift was compared for Lu. No measured shift was compared for Nb.", "limits": "There is no silicon channel, gate metal or fixed charge, and the layer was put at the interface by hand. The potentials have no explicit long-range electrostatics. PET-MAD's energies favour large dipoles more than r²SCAN's do, so it probably exaggerates differences between layers. The slab's free faces can set its gap. The melt's height is fixed by an assumed volume for each oxide, which the added thickness mostly repeats.", "note": "This is one small glass. Its step scatters from glass to glass by 0.6 to 1.2 V, depending on the layer, so only the mean of many is a prediction. A state's shares are as the DFT code divides it among the atoms, and another division would give other shares.", "zero_of_the_shifts": "The blank only adds HfO₂ to HfO₂, which should shift nothing, yet its vacuum step lies 0.26 ± 0.05 V from that of the stack with no layer, for an unknown cause. So the zero of these shifts is unsure by about that much, and those from the blank were mostly more negative than the measured ones. This layer's mean shift is negative from the blank and positive from the stack with no layer, so the calculation doesn't show which way it moves a threshold.", "threshold_shift_of_all_cells_V": {"mean": -0.07, "standard_error": 0.066, "cells": 128, "mean_from_the_stack_with_no_layer": 0.194}, "r2SCAN": {"vacuum_step_hafnia_less_silica_eV": -1.166, "slab_gap_eV": 3.128, "highest_filled_state_shares": {"O": 0.95, "Si": 0.0, "Hf": 0.04, "Nb": 0.0, "Lu": 0.0}, "lowest_empty_state_shares": {"O": 0.29, "Si": 0.0, "Hf": 0.02, "Nb": 0.68, "Lu": 0.0}, "threshold_shift_V": -0.257, "largest_force_left_eV_per_angstrom": 0.719, "dopants": {"Lu": {"effective_coordination_number": 4.33, "oxygen_bond_angstrom": 2.137, "share_of_its_oxygens_on_Si": 0.75, "share_of_its_oxygens_on_Hf": 0.12}, "Nb": {"effective_coordination_number": 4.66, "oxygen_bond_angstrom": 1.925, "share_of_its_oxygens_on_Si": 0.16, "share_of_its_oxygens_on_Hf": 0.56}}, "Si_O_Si_bridges": 43, "oxygens_on_one_Si": 10, "O_O_bonds": 0}, "structure_from_the_learned_potentials": {"cell_angstrom": [10.5, 10.5, 30.0], "elements": "O O Si O O O O O O Si Si O Si Si Si O O O Si O O O Si O O O Si Si O O Si O O O Si O Si O O Si O O O O O Si O Si O Si Si O O Si Si Si O O O O O Si O O O O Si Si O O O O Hf Hf O Hf O O Hf O Hf O O Hf Hf O Hf O Hf O O O O O O Hf O O O O O Hf O Hf O O Hf Hf O O Hf O O O O O O O O O Hf O O O O Hf O O Hf Hf Hf O O Hf O Hf Hf O O O O O Hf O O O O Nb O O Nb Nb O O O O O Nb Lu O Nb O O Lu O Nb O O O O", "tags": "10000100011111010100010000011110100100011101110110011100100100010010101011121212111122212122221111112211112121212221212212112212111122222222112211111111111111111111111111", "positions_angstrom": [[5.132, 4.23, 10.416], [2.27, 1.735, 8.633], [4.449, 5.534, 6.436], [8.019, 7.15, 5.443], [8.524, 3.012, 6.667], [9.2, 2.629, 11.184], [5.318, 6.712, 5.695], [0.569, 9.319, 8.883], [6.514, 10.289, 7.933], [2.961, 0.765, 9.776], [0.609, 6.424, 10.152], [5.73, 8.686, 9.89], [7.121, 6.28, 15.803], [10.273, 8.899, 11.859], [6.81, 8.898, 8.751], [2.972, 5.964, 16.72], [5.598, 1.404, 6.07], [8.314, 9.073, 9.372], [6.651, 0.181, 6.335], [6.735, 7.722, 7.641], [9.37, 0.597, 8.087], [1.265, 8.712, 12.489], [8.494, 4.187, 7.78], [1.124, 5.967, 8.559], [9.398, 8.479, 7.134], [2.342, 7.92, 7.412], [1.857, 1.486, 7.045], [9.655, 1.513, 12.294], [1.915, 0.898, 11.005], [10.033, 5.3, 10.632], [4.787, 0.925, 12.198], [7.057, 4.287, 8.48], [3.155, 3.106, 12.011], [2.818, 5.676, 6.342], [5.484, 4.293, 8.825], [8.51, 1.566, 13.427], [4.62, 2.615, 6.568], [8.17, 0.663, 5.898], [8.886, 5.684, 7.364], [5.359, 8.609, 11.445], [8.333, 7.331, 15.28], [6.312, 7.622, 12.235], [1.88, 10.378, 6.814], [4.851, 4.738, 13.063], [9.814, 10.466, 11.678], [10.073, 3.704, 10.32], [4.791, 5.529, 8.031], [1.755, 2.376, 11.667], [3.768, 8.388, 11.552], [1.972, 9.331, 8.047], [1.638, 6.504, 7.092], [5.716, 10.054, 12.257], [9.274, 8.445, 13.136], [4.722, 3.676, 11.909], [9.27, 1.555, 6.763], [6.573, 7.714, 6.021], [1.962, 6.57, 11.037], [0.367, 1.914, 6.486], [4.869, 4.063, 5.836], [4.341, 0.971, 10.605], [4.868, 2.918, 8.17], [9.285, 6.987, 6.482], [3.149, 9.836, 9.039], [5.656, 2.323, 12.282], [9.59, 3.572, 8.808], [6.321, 9.27, 5.548], [2.489, 7.623, 12.189], [9.541, 9.507, 8.39], [0.626, 2.064, 12.819], [3.066, 2.214, 6.248], [1.119, 3.344, 10.544], [0.346, 6.641, 6.09], [4.964, 4.425, 20.423], [8.667, 4.191, 20.432], [10.272, 8.415, 20.808], [3.254, 0.718, 23.02], [6.764, 0.45, 20.958], [8.504, 9.81, 22.541], [4.941, 9.547, 20.424], [6.753, 7.404, 24.554], [8.917, 4.031, 17.08], [8.911, 5.334, 18.733], [8.497, 7.99, 19.005], [6.702, 1.751, 19.409], [10.254, 5.965, 23.031], [3.25, 4.591, 24.505], [8.507, 3.301, 24.127], [3.208, 5.636, 20.946], [5.005, 8.552, 24.125], [6.697, 8.471, 20.719], [1.505, 7.082, 22.739], [5.002, 1.836, 22.734], [5.004, 7.084, 22.736], [3.252, 9.842, 24.488], [8.325, 0.435, 18.957], [8.465, 9.503, 20.447], [10.272, 5.66, 20.91], [0.031, 2.812, 17.384], [0.734, 8.364, 15.731], [1.117, 8.39, 18.66], [10.252, 7.404, 24.554], [3.254, 5.965, 23.031], [10.253, 0.46, 20.613], [1.656, 4.358, 20.407], [3.222, 0.421, 20.853], [10.448, 3.121, 20.19], [6.753, 5.968, 23.028], [3.451, 1.768, 19.125], [10.258, 2.151, 24.548], [1.679, 0.599, 18.766], [8.504, 8.555, 24.126], [3.084, 8.836, 17.208], [8.509, 4.56, 22.548], [1.508, 1.835, 22.729], [1.499, 9.807, 22.541], [6.869, 3.183, 20.79], [6.756, 9.847, 24.497], [3.132, 8.414, 20.329], [5.009, 9.808, 22.542], [10.259, 4.594, 24.505], [1.469, 9.66, 20.372], [3.254, 2.148, 24.554], [6.814, 5.684, 20.766], [0.031, 5.261, 16.483], [5.0, 4.558, 22.548], [5.003, 3.301, 24.129], [8.362, 2.863, 18.737], [6.754, 4.594, 24.499], [3.292, 7.292, 18.595], [6.594, 7.017, 19.204], [10.23, 7.005, 19.343], [3.269, 3.102, 20.688], [8.502, 7.084, 22.737], [10.256, 0.716, 23.021], [6.754, 2.154, 24.55], [1.504, 8.551, 24.125], [6.754, 0.718, 23.022], [3.256, 7.402, 24.557], [10.253, 9.845, 24.496], [8.505, 1.835, 22.734], [7.716, 4.8, 15.609], [5.149, 3.023, 18.928], [1.507, 3.3, 24.127], [1.504, 4.556, 22.546], [4.79, 5.85, 19.0], [2.637, 3.628, 15.458], [5.891, 6.86, 14.916], [10.055, 1.41, 18.697], [0.215, 5.95, 13.796], [2.862, 6.981, 13.59], [1.507, 9.736, 16.853], [10.143, 7.351, 14.576], [10.236, 7.779, 10.66], [2.017, 0.491, 15.585], [7.987, 2.266, 16.219], [10.261, 0.094, 17.385], [3.784, 1.585, 17.015], [1.728, 4.595, 17.029], [7.072, 8.58, 13.858], [3.797, 0.904, 13.492], [3.47, 1.878, 15.286], [5.08, 0.495, 19.046], [5.335, 2.451, 15.032], [4.042, 5.751, 14.644], [6.783, 10.445, 14.915], [7.086, 1.721, 14.761], [1.452, 5.784, 18.827], [6.86, 6.498, 17.332], [2.301, 3.476, 18.441], [5.094, 8.298, 18.775]]}, "structure_after_r2SCAN": {"cell_angstrom": [10.5, 10.5, 30.0], "elements": "O O Si O O O O O O Si Si O Si Si Si O O O Si O O O Si O O O Si Si O O Si O O O Si O Si O O Si O O O O O Si O Si O Si Si O O Si Si Si O O O O O Si O O O O Si Si O O O O Hf Hf O Hf O O Hf O Hf O O Hf Hf O Hf O Hf O O O O O O Hf O O O O O Hf O Hf O O Hf Hf O O Hf O O O O O O O O O Hf O O O O Hf O O Hf Hf Hf O O Hf O Hf Hf O O O O O Hf O O O O Nb O O Nb Nb O O O O O Nb Lu O Nb O O Lu O Nb O O O O", "tags": "10000100011111010100010000011110100100011101110110011100100100010010101011121212111122212122221111112211112121212221212212112212111122222222112211111111111111111111111111", "positions_angstrom": [[5.138, 4.399, 10.39], [2.27, 1.735, 8.633], [4.449, 5.534, 6.436], [8.019, 7.15, 5.443], [8.524, 3.012, 6.667], [9.398, 2.487, 11.163], [5.318, 6.712, 5.695], [0.569, 9.319, 8.883], [6.514, 10.289, 7.933], [3.07, 0.793, 9.706], [0.765, 6.341, 10.149], [5.858, 8.445, 9.949], [8.219, 5.42, 15.487], [10.437, 8.773, 11.807], [6.81, 8.898, 8.751], [3.922, 4.954, 16.468], [5.598, 1.404, 6.07], [8.324, 9.077, 9.372], [6.651, 0.181, 6.335], [6.735, 7.722, 7.641], [9.37, 0.597, 8.087], [1.357, 8.406, 12.631], [8.494, 4.187, 7.78], [1.124, 5.967, 8.559], [9.398, 8.479, 7.134], [2.342, 7.92, 7.412], [1.857, 1.486, 7.045], [9.95, 1.386, 12.24], [2.166, 0.909, 11.033], [10.211, 5.22, 10.687], [5.139, 0.984, 11.816], [7.057, 4.287, 8.48], [3.317, 3.183, 11.988], [2.818, 5.676, 6.342], [5.484, 4.293, 8.825], [8.894, 1.24, 13.44], [4.62, 2.615, 6.568], [8.17, 0.663, 5.898], [8.886, 5.684, 7.364], [5.497, 8.664, 11.516], [9.24, 6.695, 15.084], [6.15, 7.667, 12.572], [1.88, 10.378, 6.814], [5.134, 4.659, 13.101], [10.148, 10.353, 11.609], [10.197, 3.63, 10.298], [4.791, 5.529, 8.031], [1.962, 2.399, 11.658], [3.868, 8.573, 11.586], [1.972, 9.331, 8.047], [1.638, 6.504, 7.092], [6.098, 10.178, 11.86], [9.505, 8.191, 13.01], [4.88, 3.722, 11.861], [9.27, 1.555, 6.763], [6.573, 7.714, 6.021], [2.188, 6.563, 10.941], [0.367, 1.914, 6.486], [4.869, 4.063, 5.836], [4.548, 1.056, 10.285], [4.868, 2.918, 8.17], [9.285, 6.987, 6.482], [3.149, 9.836, 9.039], [5.875, 2.415, 11.931], [9.59, 3.572, 8.808], [6.321, 9.27, 5.548], [2.748, 7.545, 12.135], [9.541, 9.507, 8.39], [0.853, 2.027, 12.804], [3.066, 2.214, 6.248], [1.256, 3.285, 10.497], [0.346, 6.641, 6.09], [6.082, 3.517, 20.148], [9.782, 3.279, 20.236], [11.385, 7.532, 20.508], [4.387, -0.182, 22.739], [7.88, -0.445, 20.65], [9.636, 8.909, 22.26], [6.076, 8.642, 20.097], [7.885, 6.504, 24.273], [9.747, 3.412, 16.884], [9.98, 4.485, 18.646], [9.615, 7.119, 18.68], [7.793, 0.882, 19.097], [11.386, 5.065, 22.75], [4.382, 3.691, 24.224], [9.64, 2.401, 23.846], [4.348, 4.748, 20.648], [6.138, 7.652, 23.844], [7.823, 7.56, 20.387], [2.638, 6.181, 22.458], [6.135, 0.936, 22.453], [6.137, 6.184, 22.455], [4.384, 8.942, 24.207], [9.413, -0.441, 18.654], [9.578, 8.618, 20.138], [11.415, 4.776, 20.665], [0.928, 2.168, 17.118], [1.455, 7.641, 15.719], [2.261, 7.473, 18.378], [11.385, 6.504, 24.273], [4.387, 5.064, 22.75], [11.418, -0.425, 20.236], [2.777, 3.449, 20.162], [4.354, -0.49, 20.582], [11.555, 2.219, 19.986], [7.886, 5.068, 22.747], [4.561, 0.882, 18.822], [11.39, 1.251, 24.266], [3.006, -0.538, 18.397], [9.637, 7.655, 23.845], [4.176, 7.636, 16.656], [9.642, 3.66, 22.267], [2.641, 0.935, 22.448], [2.632, 8.907, 22.26], [7.93, 2.293, 20.519], [7.889, 8.947, 24.216], [4.292, 7.501, 19.978], [6.142, 8.908, 22.261], [11.391, 3.693, 24.224], [2.636, 8.732, 20.088], [4.387, 1.248, 24.273], [7.902, 4.815, 20.502], [0.931, 4.547, 16.406], [6.132, 3.657, 22.267], [6.136, 2.4, 23.848], [9.493, 2.0, 18.587], [7.887, 3.694, 24.218], [4.439, 6.299, 18.282], [7.749, 6.084, 18.901], [11.338, 6.11, 19.074], [4.403, 2.208, 20.415], [9.635, 6.184, 22.456], [11.388, -0.184, 22.74], [7.886, 1.254, 24.269], [2.637, 7.651, 23.844], [7.886, -0.182, 22.741], [4.389, 6.501, 24.276], [11.386, 8.945, 24.215], [9.638, 0.935, 22.453], [8.829, 3.998, 15.079], [6.236, 2.135, 18.636], [2.639, 2.4, 23.846], [2.637, 3.656, 22.265], [5.945, 4.914, 18.666], [3.078, 2.612, 15.312], [6.854, 6.14, 14.963], [11.061, 0.646, 18.451], [0.765, 5.557, 13.582], [3.149, 6.871, 13.505], [2.659, 8.812, 16.703], [10.949, 7.108, 14.203], [10.43, 7.71, 10.584], [3.101, -0.552, 15.294], [8.425, 1.686, 16.463], [11.429, -0.535, 17.11], [4.741, 0.827, 16.74], [2.515, 3.65, 16.86], [7.63, 7.959, 14.02], [4.12, 0.786, 13.075], [4.147, 1.113, 15.045], [6.193, -0.414, 18.719], [6.005, 1.756, 14.655], [4.682, 5.938, 14.6], [7.449, 9.771, 15.04], [7.703, 1.078, 14.906], [2.549, 4.879, 18.615], [8.229, 5.207, 17.079], [3.205, 2.491, 18.257], [6.246, 7.353, 18.412]]}, "run_times": ["melt and quench of 2 cells with the learned potential PET-MAD, 64 runs (170 atoms): 2,197 to 5,024 s each on 4 vCPUs (AMD EPYC, Intel Xeon).", "r²SCAN relaxation, 128 runs (170 atoms): 110 to 1,292 s each on 16 vCPUs (AMD EPYC, Intel Xeon).", "HSE06 single point, 4 runs (170 atoms): 473 to 808 s each on 16 vCPUs (AMD EPYC, Intel Xeon)."]}